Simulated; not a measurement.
{"series": "Ions by the loss of Br from SiBr(OMe)ₙ, in the gas", "what_changes": "the number of OMe ligands, n", "about": "These values are gathered from the members' own records, and the series may have further members that aren't given here. A pair of members is compared in the methods that have both. The methods disagree on it if two put it in opposite orders, each by more than any stated margin, and it's otherwise too close to tell if one is within that margin. Signs are counted likewise. A percentage is null where the mean size is within the margin. Agreement between methods doesn't show that they're right.", "quantities": [{"quantity": "the threshold at 0 K of dissociative attachment, with the electron on what is lost, in eV", "methods_and_checks": ["A threshold is the least energy that an electron has to bring for the parts at rest, with no barrier or resonance calculated, and a negative one means that the step gives out energy. Single points in PySCF, in a triple-zeta basis with diffuse functions (quadruple zeta for CCSD(T)), on ωB97X-D3(BJ) structures, with a shared spin–orbit shift and, unless the value is vertical, zero-point energy. A member may never have been made. Each ion has the lowest form that any start reached. Other isomers weren't searched for, and may lie lower. Thresholds of attachment aren't checked against measurements."], "members": [{"member": "e⁻ + SiBr → Si + Br⁻", "ωB97M-V": 0.5, "PBE0-D3(BJ)": 0.54, "r²SCAN-D4": 0.52, "B2GP-PLYP-D3(BJ)": 0.47, "CCSD(T)": 0.41}, {"member": "e⁻ + SiBr(OMe) → Si(OMe) + Br⁻", "ωB97M-V": 0.74, "PBE0-D3(BJ)": 0.68, "r²SCAN-D4": 0.65, "B2GP-PLYP-D3(BJ)": 0.68, "CCSD(T)": 0.64}, {"member": "e⁻ + SiBr(OMe)2 → Si(OMe)2 + Br⁻", "ωB97M-V": -1.39, "PBE0-D3(BJ)": -1.03, "r²SCAN-D4": -0.94, "B2GP-PLYP-D3(BJ)": -1.17, "CCSD(T)": -1.29}, {"member": "e⁻ + SiBr(OMe)3 → Si(OMe)3 + Br⁻", "ωB97M-V": 1.21, "PBE0-D3(BJ)": 1.08, "r²SCAN-D4": 0.99, "B2GP-PLYP-D3(BJ)": 1.15, "CCSD(T)": 1.16}], "agreement": {"margin": 0.05, "all methods": {"on_each_member's_sign": {"agree": 4, "disagree": 0}, "on_each_pair's_order": {"agree": 6, "disagree": 0}}, "PBE0-D3(BJ) against ωB97M-V": {"on_each_member's_sign": {"agree": 4, "disagree": 0}, "on_each_pair's_order": {"agree": 6, "disagree": 0}, "mean_difference": 0.0525, "mean_absolute_difference_as_percent_of_the_mean_size": 15.4, "mean_absolute_difference_in_changes_between_members_as_percent_of_their_mean_size": 19.5}, "r²SCAN-D4 against ωB97M-V": {"on_each_member's_sign": {"agree": 4, "disagree": 0}, "on_each_pair's_order": {"agree": 6, "disagree": 0}, "mean_difference": 0.04, "mean_absolute_difference_as_percent_of_the_mean_size": 20.3, "mean_absolute_difference_in_changes_between_members_as_percent_of_their_mean_size": 26.4}, "B2GP-PLYP-D3(BJ) against ωB97M-V": {"on_each_member's_sign": {"agree": 4, "disagree": 0}, "on_each_pair's_order": {"agree": 6, "disagree": 0}, "mean_difference": 0.0175, "mean_absolute_difference_as_percent_of_the_mean_size": 9.6, "mean_absolute_difference_in_changes_between_members_as_percent_of_their_mean_size": 10.8}, "CCSD(T) against ωB97M-V": {"on_each_member's_sign": {"agree": 4, "disagree": 0}, "on_each_pair's_order": {"agree": 6, "disagree": 0}, "mean_difference": -0.035, "mean_absolute_difference_as_percent_of_the_mean_size": 8.9, "mean_absolute_difference_in_changes_between_members_as_percent_of_their_mean_size": 8.0}}}, {"quantity": "the threshold at 0 K of dissociative ionisation, in eV", "methods_and_checks": ["A threshold is the least energy that an electron has to bring for the parts at rest, with no barrier or resonance calculated, and a negative one means that the step gives out energy. Single points in PySCF, in a triple-zeta basis with diffuse functions (quadruple zeta for CCSD(T)), on ωB97X-D3(BJ) structures, with a shared spin–orbit shift and, unless the value is vertical, zero-point energy. A member may never have been made. Each ion has the lowest form that any start reached. Other isomers weren't searched for, and may lie lower. The check that follows covers only the members that are marked as within it. On 16 measured thresholds of dissociative ionisation (of halomethanes, three hydrides and three carbonyls), ωB97M-V is off by a mean of 0.25 eV (2.1%), which passes the limit of 3% that was set beforehand, as do its trends."], "members": [{"member": "e⁻ + SiBr → Si⁺ + Br + 2 e⁻", "ωB97M-V": 11.62, "PBE0-D3(BJ)": 12.0, "r²SCAN-D4": 12.14, "B2GP-PLYP-D3(BJ)": 11.7, "CCSD(T)": 11.78}, {"member": "e⁻ + SiBr(OMe) → Si(OMe)⁺ + Br + 2 e⁻", "ωB97M-V": 10.0, "PBE0-D3(BJ)": 10.29, "r²SCAN-D4": 10.35, "B2GP-PLYP-D3(BJ)": 10.06, "CCSD(T)": 10.11}, {"member": "e⁻ + SiBr(OMe)2 → Si(OMe)2⁺ + Br + 2 e⁻", "ωB97M-V": 10.45, "PBE0-D3(BJ)": 10.66, "r²SCAN-D4": 10.66, "B2GP-PLYP-D3(BJ)": 10.49, "CCSD(T)": 10.57}, {"member": "e⁻ + SiBr(OMe)3 → Si(OMe)3⁺ + Br + 2 e⁻", "ωB97M-V": 10.4, "PBE0-D3(BJ)": 10.51, "r²SCAN-D4": 10.54, "B2GP-PLYP-D3(BJ)": 10.36, "CCSD(T)": 10.45}], "agreement": {"margin": 0.05, "all methods": {"on_each_member's_sign": {"agree": 4, "disagree": 0}, "on_each_pair's_order": {"agree": 5, "disagree": 0, "too_close_to_tell": 1}}, "PBE0-D3(BJ) against ωB97M-V": {"on_each_member's_sign": {"agree": 4, "disagree": 0}, "on_each_pair's_order": {"agree": 5, "disagree": 0, "too_close_to_tell": 1}, "mean_difference": 0.248, "mean_absolute_difference_as_percent_of_the_mean_size": 2.3, "mean_absolute_difference_in_changes_between_members_as_percent_of_their_mean_size": 18.1}, "r²SCAN-D4 against ωB97M-V": {"on_each_member's_sign": {"agree": 4, "disagree": 0}, "on_each_pair's_order": {"agree": 5, "disagree": 0, "too_close_to_tell": 1}, "mean_difference": 0.305, "mean_absolute_difference_as_percent_of_the_mean_size": 2.9, "mean_absolute_difference_in_changes_between_members_as_percent_of_their_mean_size": 26.1}, "B2GP-PLYP-D3(BJ) against ωB97M-V": {"on_each_member's_sign": {"agree": 4, "disagree": 0}, "on_each_pair's_order": {"agree": 5, "disagree": 0, "too_close_to_tell": 1}, "mean_difference": 0.035, "mean_absolute_difference_as_percent_of_the_mean_size": 0.5, "mean_absolute_difference_in_changes_between_members_as_percent_of_their_mean_size": 7.7}, "CCSD(T) against ωB97M-V": {"on_each_member's_sign": {"agree": 4, "disagree": 0}, "on_each_pair's_order": {"agree": 5, "disagree": 0, "too_close_to_tell": 1}, "mean_difference": 0.11, "mean_absolute_difference_as_percent_of_the_mean_size": 1.0, "mean_absolute_difference_in_changes_between_members_as_percent_of_their_mean_size": 6.9}}}, {"quantity": "the threshold at 0 K of dissociative attachment, with the electron on what remains, in eV", "methods_and_checks": ["A threshold is the least energy that an electron has to bring for the parts at rest, with no barrier or resonance calculated, and a negative one means that the step gives out energy. Single points in PySCF, in a triple-zeta basis with diffuse functions (quadruple zeta for CCSD(T)), on ωB97X-D3(BJ) structures, with a shared spin–orbit shift and, unless the value is vertical, zero-point energy. A member may never have been made. Each ion has the lowest form that any start reached. Other isomers weren't searched for, and may lie lower. Thresholds of attachment aren't checked against measurements."], "members": [{"member": "e⁻ + SiBr → Si⁻ + Br", "ωB97M-V": 2.45, "PBE0-D3(BJ)": 2.36, "r²SCAN-D4": 2.32, "B2GP-PLYP-D3(BJ)": 2.45, "CCSD(T)": 2.26}, {"member": "e⁻ + SiBr(OMe) → Si(OMe)⁻ + Br", "ωB97M-V": 3.61, "PBE0-D3(BJ)": 3.37, "r²SCAN-D4": 3.34, "B2GP-PLYP-D3(BJ)": 3.53, "CCSD(T)": 3.44}, {"member": "e⁻ + SiBr(OMe)3 → Si(OMe)3⁻ + Br", "ωB97M-V": 2.91, "PBE0-D3(BJ)": 3.04, "r²SCAN-D4": 3.1, "B2GP-PLYP-D3(BJ)": 3.09, "CCSD(T)": 2.99}], "agreement": {"margin": 0.05, "all methods": {"on_each_member's_sign": {"agree": 3, "disagree": 0}, "on_each_pair's_order": {"agree": 3, "disagree": 0}}, "PBE0-D3(BJ) against ωB97M-V": {"on_each_member's_sign": {"agree": 3, "disagree": 0}, "on_each_pair's_order": {"agree": 3, "disagree": 0}, "mean_difference": -0.0667, "mean_absolute_difference_as_percent_of_the_mean_size": 5.1, "mean_absolute_difference_in_changes_between_members_as_percent_of_their_mean_size": 31.9}, "r²SCAN-D4 against ωB97M-V": {"on_each_member's_sign": {"agree": 3, "disagree": 0}, "on_each_pair's_order": {"agree": 3, "disagree": 0}, "mean_difference": -0.07, "mean_absolute_difference_as_percent_of_the_mean_size": 6.6, "mean_absolute_difference_in_changes_between_members_as_percent_of_their_mean_size": 39.7}, "B2GP-PLYP-D3(BJ) against ωB97M-V": {"on_each_member's_sign": {"agree": 3, "disagree": 0}, "on_each_pair's_order": {"agree": 3, "disagree": 0}, "mean_difference": 0.0333, "mean_absolute_difference_as_percent_of_the_mean_size": 2.9, "mean_absolute_difference_in_changes_between_members_as_percent_of_their_mean_size": 22.4}, "CCSD(T) against ωB97M-V": {"on_each_member's_sign": {"agree": 3, "disagree": 0}, "on_each_pair's_order": {"agree": 3, "disagree": 0}, "mean_difference": -0.0933, "mean_absolute_difference_as_percent_of_the_mean_size": 4.9, "mean_absolute_difference_in_changes_between_members_as_percent_of_their_mean_size": 23.3}}}]}